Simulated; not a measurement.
{"formula": "Ce10B2Br15", "space_group": "P-1", "property": "a calculation that gave no result", "of": {"calculation": "relaxation and ground state"}, "method": {"name": "r²SCAN+U (U = 1 eV on Ce)", "program": "dft"}, "structure": {"cell": {"a": 9.487, "b": 10.294, "c": 11.224, "alpha": 91.07, "beta": 114.49, "gamma": 110.63}, "sites": [["Ce", "2i", 0.1953, 0.582, 0.7195], ["Ce", "2i", 0.2799, 0.927, 0.9536], ["Ce", "2i", 0.3227, 0.2594, 0.1839], ["Ce", "2i", 0.4095, 0.9601, 0.6694], ["Ce", "2i", 0.474, 0.2968, 0.9043], ["B", "2i", 0.4641, 0.805, 0.8661], ["Br", "1a", 0, 0, 0], ["Br", "2i", 0.0487, 0.3383, 0.2244], ["Br", "2i", 0.115, 0.7018, 0.471], ["Br", "2i", 0.1615, 0.0572, 0.7064], ["Br", "2i", 0.2301, 0.4103, 0.9453], ["Br", "2i", 0.2896, 0.764, 0.1797], ["Br", "2i", 0.3605, 0.1137, 0.4168], ["Br", "2i", 0.4067, 0.4567, 0.656]], "relaxed_in": null, "starting_structure": "a guess, made by putting other elements into another crystal's structure, and relaxing or resizing it with learned potentials"}, "notes_on_the_results": {"notes": ["It was stopped before it finished."]}, "run_times": {"relaxation_and_ground_state": ["The learned potential PET-MAD, first guess at the structure, which DFT may not use (27 atoms): 12 s on 4 vCPUs (AMD EPYC).", "r²SCAN+U single point, with its SCF unconverged, 35 runs (spin-polarised): from 5.0 min (27 atoms, 12 k-points) to 39 min (54 atoms, 18 k-points, light settings) on 16 vCPUs, summing to 12 h.", "r²SCAN+U single point, with its SCF unconverged, 2 runs (27 atoms, 120 k-points, spin-polarised): 17 to 19 min each on 32 vCPUs (Intel Xeon).", "r²SCAN+U single point, 91 runs: from 66 s to 2.0 h (both of those: 27 atoms, 3×3×3 k-mesh, spin-polarised, light settings) on 16 vCPUs, summing to 24 h.", "r²SCAN+U single point, 9 runs (spin-polarised): from 29 min (54 atoms, 18 k-points, light settings) to 2.4 h (27 atoms, 120 k-points) on 32 vCPUs (Intel Xeon), summing to 9.5 h.", "r²SCAN+U search for the lowest filling of the orbitals, 2 runs (27 atoms, 4 k-points, spin-polarised, light settings): 37 to 39 min each on 4 vCPUs (Intel Xeon).", "r²SCAN+U relaxation, with its SCF unconverged (27 atoms, 48 k-points, spin-polarised): 4.5 min on 16 vCPUs (AMD EPYC).", "r²SCAN+U relaxation (27 atoms, 48 k-points, spin-polarised, 9 steps): 66 min on 32 vCPUs (Intel Xeon).", "r²SCAN+U relaxation, 2 runs (27 atoms, spin-polarised): 15 min (3×3×3 k-mesh, 5 steps) and 38 min (48 k-points, 6 steps) on 16 vCPUs (Intel Xeon).", "r²SCAN+U single point, stopped by an error (54 atoms, 18 k-points, spin-polarised, light settings): 19 min on 16 vCPUs (Intel Xeon).", "Together these used 969 vCPU-hours."]}}